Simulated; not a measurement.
{"formula": "RhAs3", "space_group": "Im-3", "property": "Seebeck coefficient against doping and temperature", "of": {"carriers": "holes"}, "method": {"name": "Boltzmann equation at a constant relaxation time, on r²SCAN's bands with spin–orbit coupling", "program": "The DFT code and BoltzTraP2 26.3.1", "known_error": "In our tests on six undoped semimetals at 300 K, it had the wrong sign in four, and missed the measured coefficients by 9 to 177 μV/K. In later tests with the DFT code on ScAs and WSi₂, whose bands overlap by over 1 eV, it had the right signs, and missed their small coefficients by up to 7 μV/K. In our tests on 18 doped crystals with gaps under 1 eV in r²SCAN, it missed 76 measured coefficients by 24 μV/K in the median, and nine in ten by under 100."}, "notes": ["BoltzTraP2 interpolated the bands from 147 k-points that symmetry leaves distinct, and misses further points near the edges by about 2 meV.", "The undoped values hang on the gap, and the coefficient above all on the assumption that electrons and holes have the same relaxation time.", "Each mass is that of one parabolic band with as many holes and the same conductivity or Seebeck coefficient. Those are of the holes alone, and count the undoped crystal's own among them.", "While one sign of carrier conducts, the coefficient depends on how the relaxation time changes with energy, and not on its length. The second set of values has scattering in proportion to the density of states, which in doped crystals missed measurements by more, nearly always falling short, and sometimes had the wrong sign.", "Doping only moves the Fermi level in the static crystal's bands, which is crude at 10²¹ per cm³. Phonon drag and polarons are left out, and whether the crystal can be so doped or so heated isn't calculated."], "caution": "Some of these results are doubtful; see the notes after them.", "structure": {"cell": {"a": 8.499}, "sites": [["Rh", "8c", 0.25, 0.25, 0.25], ["As", "24g", 0, 0.1457, 0.3485]], "relaxed_in": "r²SCAN", "starting_structure": "a measured one from the Crystallography Open Database"}, "values": {"net_doping_per_cm3": [1e+18, 1e+19, 1e+20, 1e+21], "seebeck_coefficient_microvolt_per_K": {"300 K": [43, 69, 27, null], "600 K": [34, 56, 54, null], "900 K": [32, 43, 72, null]}, "seebeck_coefficient_with_scattering_by_density_of_states_microvolt_per_K": {"300 K": [56, 23, 2, null], "600 K": [44, 37, 6, null], "900 K": [40, 37, 12, null]}, "conductivity_over_relaxation_time_1e18_per_ohm_m_s": {"300 K": [1.1, 2.1, 11, null], "600 K": [3.2, 3.6, 11, null], "900 K": [5.8, 6.0, 11, null]}, "undoped_seebeck_coefficient_microvolt_per_K": {"300 K": 29, "600 K": 31, "900 K": 31}, "undoped_seebeck_coefficient_with_scattering_by_density_of_states_microvolt_per_K": {"300 K": 61, "600 K": 45, "900 K": 41}, "undoped_conductivity_over_relaxation_time_1e18_per_ohm_m_s": {"300 K": 1.1, "600 K": 3.2, "900 K": 5.8}, "undoped_carriers_of_each_sign_per_cm3": {"300 K": 3.6e+18, "600 K": 1.6e+19, "900 K": 3.7e+19}, "fermi_level_below_the_valence_band_top_eV": {"300 K": [0.07, 0.13, 0.41, null], "600 K": [0.15, 0.17, 0.4, null], "900 K": [0.21, 0.23, 0.38, null]}, "conductivity_mass_in_electron_masses": {"300 K": [0.11, 0.14, 0.26, null], "600 K": [0.16, 0.17, 0.26, null], "900 K": [0.21, 0.22, 0.28, null]}, "seebeck_mass_in_electron_masses": {"300 K": [0.11, 0.12, 0.2, null], "600 K": [0.14, 0.14, 0.2, null], "900 K": [0.17, 0.17, 0.2, null]}, "highest_power_factor_over_relaxation_time_1e10_W_per_m_K2_s": {"300 K": 1.1, "600 K": 3.2, "900 K": 5.7}, "doping_at_that_power_factor_per_cm3": {"300 K": 1e+19, "600 K": 6e+19, "900 K": 1e+20}, "seebeck_coefficient_at_that_power_factor_microvolt_per_K": {"300 K": 62, "600 K": 64, "900 K": 67}, "gap_of_these_bands_eV": 0.0}, "ground_state": {"method": "r²SCAN", "program": "dft", "energy_above_hull_meV_per_atom": 0, "magnetic_order": "none"}, "notes_on_the_results": {"notes": ["The undoped crystal's own electrons and holes change the coefficient by 10 μV/K or more up to 10¹⁸ per cm³ at 300 K, up to 10¹⁹ at 600 K and up to 10¹⁹ at 900 K, and the second set's often at heavier doping and lower temperature too. Those values hang on the gap, and on giving electrons and holes the same relaxation time. r²SCAN can close a real gap. HSE06 gives these bands a gap of 0.04 eV.", "The bands have next to no gap or overlap, against a gap or overlap of under 0.05 eV without spin–orbit coupling. A narrow gap or an overlap can change much with the method, and these results with it.", "Within 0.3 eV of their top, the valence bands have maxima at Γ (one valley).", "If the real crystal has a gap, even HSE06 may leave it too narrow or closed, since the structure was relaxed without one, which can move the bonds that set it.", "A null Seebeck coefficient at one doping is where the Fermi level would lie over 0.5 eV beyond the gap, which wasn't calculated.", "The highest power factor is sought among the dopings of 10¹⁷ to 10²¹ per cm³ that give the coefficient the carriers' own sign, and leave the Fermi level within 0.5 eV of the gap. At 300, 600 and 900 K its coefficient is under 100 μV/K in size, so the carriers' own conduction of heat would leave a poor thermoelectric.", "The remaining notes are on the crystal's structure and ground state.", "The ground state's bands, in r²SCAN, touch or overlap only slightly, and that functional can close a real gap."]}, "run_times": {"this_property": ["r²SCAN+SOC single point with band energies, 4 runs (16 atoms, 6×6×6 k-mesh): from 24 s (bands at 11 k-points) to 53 s (bands at 63 k-points) on 16 vCPUs (AMD EPYC), summing to 2.8 min.", "BoltzTraP2, band interpolation and Boltzmann transport (16 atoms, 9 bands, 147 irreducible k-points): 5 s on 4 vCPUs (Intel Xeon).", "BoltzTraP2, band interpolation and search for valleys (16 atoms, 9 bands, 147 irreducible k-points): 5 s on 4 vCPUs (Intel Xeon).", "Together these used 45 vCPU-minutes."]}}